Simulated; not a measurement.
{"formula": "MnAu6Al2", "space_group": "C2/m", "property": "magnetic moments under pressure", "method": {"name": "r²SCAN, from cells of slightly less and more volume with the shape and atoms relaxed, at 0 K", "program": "dft", "known_error": "In our tests of r²SCAN on three strongly magnetic metals, the net moment's fall with pressure was within 12% of the measured one in two of them, but three times too small in YFe₂, and in 29 crystals whose d ln m/d ln V was 1 or more, another meta-GGA found no magnetic order in half, and typically differed by a factor of two in the rest."}, "notes": ["The values leave out spin–orbit coupling.", "The remaining notes are on the crystal's structure and ground state.", "r²SCAN can give a metal moments that are too large, or that the real one lacks, and can choose the wrong order."], "structure": {"cell": {"a": 8.982, "b": 4.721, "c": 8.316, "beta": 122.32}, "sites": [["Mn", "2a", 0, 0, 0], ["Au", "4i", 0.0354, 0, 0.3552], ["Au", "4i", 0.331, 0, 0.3244], ["Au", "4i", 0.3255, 0, 0.9709], ["Al", "4i", 0.3556, 0, 0.6781]], "relaxed_in": "r²SCAN", "starting_structure": "a calculated one from the Open Quantum Materials Database"}, "values": {"log_moment_slope_with_log_volume": 0.38, "hydrostatic_bulk_modulus_GPa": 130}, "ground_state": {"method": "r²SCAN", "program": "dft", "energy_above_hull_meV_per_atom": 4, "magnetic_order": "antiferromagnetic"}, "notes_on_the_results": {"notes": ["With 2% less and more volume (steps of 0.02 in ln V), and the shape and atoms relaxed, in the same magnetic order, the pressure changes by +2.76 and −2.43 GPa, which is a bulk modulus of 130 GPa. Each 1% of volume changes a by 0.19%, b by 0.47% and c by 0.29%, and the angles too.", "The integral of the spin density's size, which is 0.54 μB per atom, changes by −0.78% when squeezed and by +0.74% when stretched, so d ln m/d ln V is 0.38."]}, "run_times": {"this_property": ["r²SCAN relaxation in a fixed cell, 7 runs (18 atoms, 324 k-points, spin-polarised): from 39 s (1 step) to 90 s (4 steps) on 16 vCPUs (AMD EPYC), summing to 7.2 min."]}}